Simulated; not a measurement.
{"formula": "FeIn(AsO4)2", "space_group": "I-4m2", "property": "magnetic ground state among collinear orders", "method": {"name": "r²SCAN+U (U = 2.5 eV on Fe)", "program": "dft", "known_error": "On oxides and halides with a U in our tests, it told rightly whether a magnet has a net moment or is an antiferromagnet in 158 of 184, missed measured ordered moments by 0.3 μB on average, and gave an order to 10 of 11 that really have none. Its competing phases and elements may have used one too. Put on one zero, their energies agreed within 0.13 meV per atom in nine of ten, but about one magnetic run in fifty ended in another state."}, "notes": ["The moments are spins alone, and a site's is that within a sphere whose radius is about 0.4 of its atom's shortest bond.", "A label such as O1 counts that element's sites, in the structure's order.", "In our tests on oxides, the gap in r²SCAN with a U missed measured ones by 0.5 eV on average, and was about as often too wide as too narrow."], "caution": "Some of these results are doubtful; see the notes after them.", "values": {"magnetic_order": "antiferromagnetic", "kind_of_order_is_decided_in_this_method": true, "net_moment_μB_per_formula_unit": 0.0, "site_moments_μB": {"Fe": [4.12, -4.12], "O1": [0.06, -0.06], "O2": [0.05, -0.05]}, "list_of_orders": [{"order": "the ground state's order (spins opposed in half of the Fe–Fe pairs at 5.64 Å, none at 6.15 Å and all at 6.68 Å)", "energy_meV_per_magnetic_atom": -20}, {"order": "spins opposed in half of the Fe–Fe pairs at 5.64 Å, all at 6.15 Å and all at 6.68 Å", "energy_meV_per_magnetic_atom": -19.8}, {"order": "spins opposed in half of the Fe–Fe pairs at 5.64 Å, all at 6.15 Å and half at 6.68 Å", "energy_meV_per_magnetic_atom": -9.8}, {"order": "spins opposed in all of the Fe–Fe pairs at 5.64 Å, none at 6.15 Å and none at 6.68 Å", "energy_meV_per_magnetic_atom": -0.7}, {"order": "parallel spins", "energy_meV_per_magnetic_atom": 0}]}, "structure": {"cell": {"a": 6.682, "c": 6.151}, "sites": [["Fe", "2a", 0, 0, 0], ["In", "2c", 0, 0.5, 0.25], ["As", "2b", 0, 0, 0.5], ["As", "2d", 0, 0.5, 0.75], ["O", "8i", 0.1832, 0, 0.6878], ["O", "8i", 0.3087, 0, 0.0694]], "relaxed_in": "r²SCAN+U (U = 2.5 eV on Fe)", "starting_structure": "a calculated one from the Alexandria database"}, "ground_state": {"method": "r²SCAN+U", "program": "dft", "energy_above_hull_meV_per_atom": 75}, "notes_on_the_results": {"notes": ["By their coarse meshes of k-points, the list's energies can be several meV off.", "Spins are opposed in half of the Fe–Fe pairs at 5.64 Å and in none at 6.15 Å. The spins form alternating (110) layers, 4.7 Å apart.", "This is the lowest state found from six collinear starts. The list's distances and energies, per Fe, are from rougher runs with fewer k-points, on the structure relaxed from parallel spins. With the full k-points, and relaxed only where that promised a gain, this state lies 20 meV per Fe below parallel spins. Relaxing this order promised next to no gain, so its structure is the one to which the parallel start relaxed. The list leaves out the state without moments, which lies at +5260."]}}